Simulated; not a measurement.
{"material": "amorphous SiO₂/largely crystalline HfO₂ with an oxide layer of 50% Ge and 50% Y", "family": "dipole layers between amorphous silica and largely crystalline hafnia", "design": {"dopant": "Y", "codopant": "Ge", "share": 50}, "added_cations_1e14_per_cm2": {"Ge": 3.63, "Y": 3.63}, "method": "Learned potentials made this structure. NEP89 quenched the two films, and PET-MAD relaxed them, and then, with every mass set to 25 u, melted the middle of the stack at 5000 K, held it at 3200 K for 4.5 ps, cooled it to 1400 K in 9 ps and then to 100 K, and relaxed it. r²SCAN at 500 eV (PAW, Γ point, dipole correction) then relaxed it for up to 12 steps, towards 0.12 eV/Å. Atoms tagged 0 stayed where the potentials put them, and those tagged 2 moved as one body. The undoped stacks' and crystalline oxides' values were calculated beforehand in the DFT code, with the same PAW files. A threshold shift is the vacuum step of a blank, which is the same stack with a layer of HfO₂, less this stack's.", "check_against_measurements": "This method missed its check: for six elements, differences between mean shifts were 0.32 V off, where 0.25 was allowed and predicting no change gives 0.44. That supports a large change's direction, and not its size. The other quantities are unchecked. No measured shift was compared for Ge. Measured with Y alone, in other stacks: −0.14 V for 0.1 nm of its oxide, and −0.22 V for 0.7 nm (Zheng et al., IEEE Transactions on Electron Devices, 2022).", "limits": "There is no silicon channel, gate metal or fixed charge, and the layer was put at the interface by hand. The potentials have no explicit long-range electrostatics. PET-MAD's energies favour large dipoles more than r²SCAN's do, so it probably exaggerates differences between layers. The slab's free faces can set its gap. The melt's height is fixed by an assumed volume for each oxide, which the added thickness mostly repeats.", "note": "This is one small glass. Its step scatters from glass to glass by 0.6 to 1.2 V, depending on the layer, so only the mean of many is a prediction. A state's shares are as the DFT code divides it among the atoms, and another division would give other shares.", "zero_of_the_shifts": "The blank only adds HfO₂ to HfO₂, which should shift nothing, yet its vacuum step lies 0.26 ± 0.05 V from that of the stack with no layer, for an unknown cause. So the zero of these shifts is unsure by about that much, and those from the blank were mostly more negative than the measured ones. This layer's mean shift is negative from the blank and positive from the stack with no layer, so the calculation doesn't show which way it moves a threshold.", "threshold_shift_of_all_cells_V": {"mean": -0.162, "standard_error": 0.073, "cells": 127, "mean_from_the_stack_with_no_layer": 0.098}, "r2SCAN": {"vacuum_step_hafnia_less_silica_eV": -1.227, "slab_gap_eV": 4.196, "highest_filled_state_shares": {"O": 0.95, "Si": 0.0, "Hf": 0.05, "Y": 0.0, "Ge": 0.0}, "lowest_empty_state_shares": {"O": 0.59, "Si": 0.04, "Hf": 0.05, "Y": 0.1, "Ge": 0.21}, "threshold_shift_V": -0.453, "largest_force_left_eV_per_angstrom": 0.333, "dopants": {"Ge": {"effective_coordination_number": 3.92, "oxygen_bond_angstrom": 1.759, "share_of_its_oxygens_on_Si": 0.43, "share_of_its_oxygens_on_Hf": 0.21}, "Y": {"effective_coordination_number": 4.41, "oxygen_bond_angstrom": 2.233, "share_of_its_oxygens_on_Si": 0.25, "share_of_its_oxygens_on_Hf": 0.5}}, "Si_O_Si_bridges": 44, "oxygens_on_one_Si": 8, "O_O_bonds": 0}, "structure_from_the_learned_potentials": {"cell_angstrom": [10.5, 10.5, 29.0], "elements": "O O Si O O Si O Si Si O O O Si O O O O O O O O O O Si O O O O O Si Si O Si Si O O O O Si O O O O Si Si O Si Si Si O O Si Si O Si O O O Si O O O Si O Si O O Si O O O Si O O Hf O O O Hf O Hf O O O O O O Hf O O Hf O O O O O Hf O Hf O Hf O Hf O Hf Hf O Hf Hf Hf O Hf O O Hf O O Hf O Hf O Hf O O O O O O O O Hf Hf O Hf O O O O Hf O Hf O O O O Y Y Ge O Y Ge O O O O O O Y O O O O Ge Ge O O", "tags": "1011100100000111101111000110011001011110001000101000001011010010000110101212212112111221121111211222112222122221212121221122122111121112222112121111111111111111111111", "positions_angstrom": [[6.888, 7.156, 11.39], [4.267, 9.809, 8.79], [2.6, 1.314, 11.766], [9.691, 3.655, 13.797], [1.438, 0.886, 12.837], [1.011, 0.326, 6.742], [6.202, 9.382, 6.869], [7.88, 10.0, 13.052], [4.406, 6.244, 7.211], [1.91, 1.123, 5.641], [3.037, 5.492, 7.602], [6.726, 3.792, 5.182], [10.164, 8.204, 6.63], [1.07, 6.461, 9.956], [9.215, 0.387, 13.355], [3.423, 9.189, 14.138], [8.686, 2.723, 11.554], [7.624, 4.59, 7.6], [2.691, 8.318, 9.974], [7.583, 9.113, 14.464], [4.134, 0.972, 12.222], [2.368, 0.434, 10.427], [8.337, 10.475, 7.86], [10.288, 6.881, 9.171], [7.386, 8.302, 8.908], [1.814, 3.932, 9.312], [8.016, 9.39, 11.537], [5.408, 3.419, 7.463], [9.9, 5.67, 8.165], [2.206, 7.062, 10.913], [7.486, 6.336, 12.679], [10.489, 1.35, 7.448], [3.357, 1.663, 6.168], [1.85, 4.239, 10.896], [8.288, 2.269, 6.528], [0.332, 4.359, 11.502], [5.724, 2.947, 13.039], [1.789, 7.731, 12.294], [7.849, 8.099, 10.483], [9.252, 4.658, 5.678], [2.946, 2.609, 7.449], [0.332, 9.541, 6.017], [6.809, 2.517, 15.447], [2.288, 4.052, 7.777], [7.985, 3.82, 6.209], [8.599, 2.178, 9.164], [7.61, 2.585, 10.374], [4.647, 9.438, 7.249], [2.736, 9.819, 9.317], [0.233, 6.815, 5.995], [1.908, 10.267, 7.967], [6.268, 4.406, 8.453], [8.918, 1.454, 7.766], [4.84, 5.424, 5.845], [9.437, 3.98, 12.271], [10.433, 8.205, 8.244], [2.833, 5.552, 11.227], [6.668, 3.844, 9.9], [7.622, 9.087, 7.523], [9.239, 7.297, 10.335], [4.16, 0.255, 6.395], [5.475, 5.844, 8.42], [0.302, 0.296, 13.85], [4.175, 7.852, 7.001], [10.364, 5.351, 6.633], [8.543, 8.26, 6.47], [1.026, 4.237, 6.776], [5.656, 1.516, 12.294], [6.177, 6.18, 13.656], [4.233, 2.712, 5.251], [6.472, 1.525, 10.89], [5.255, 3.833, 5.867], [10.4, 4.093, 16.48], [6.851, 0.699, 23.758], [7.118, 2.45, 19.667], [6.854, 4.198, 23.768], [1.6, 0.696, 23.759], [8.247, 4.126, 19.864], [2.896, 9.439, 23.39], [0.62, 9.505, 18.238], [7.223, 5.949, 19.702], [9.621, 2.446, 21.999], [5.804, 0.624, 20.129], [3.624, 2.771, 14.81], [5.758, 4.196, 20.153], [9.293, 7.698, 23.811], [6.899, 5.945, 21.806], [4.554, 4.273, 18.428], [3.111, 4.221, 19.91], [6.896, 9.448, 21.801], [1.983, 6.005, 19.72], [0.565, 0.718, 20.218], [3.315, 6.002, 17.977], [5.785, 7.718, 20.097], [6.9, 2.455, 21.804], [3.125, 7.642, 19.938], [9.758, 4.277, 18.392], [1.648, 5.942, 21.806], [2.898, 2.442, 23.392], [6.852, 7.7, 23.76], [7.227, 9.449, 19.692], [2.527, 2.909, 11.554], [8.147, 9.445, 23.385], [4.368, 9.441, 21.999], [0.234, 0.696, 22.285], [8.148, 2.444, 23.389], [8.307, 0.764, 19.985], [8.148, 5.945, 23.392], [2.897, 5.94, 23.394], [0.233, 7.695, 22.286], [4.041, 7.692, 23.817], [4.673, 0.501, 18.366], [4.046, 4.191, 23.818], [8.685, 2.402, 17.98], [5.482, 7.693, 22.289], [0.565, 7.698, 20.105], [4.37, 5.943, 22.006], [9.819, 0.66, 18.616], [1.6, 7.692, 23.762], [0.237, 4.196, 22.289], [0.808, 1.989, 18.027], [1.981, 9.42, 19.676], [9.292, 0.693, 23.81], [9.619, 9.446, 21.993], [5.844, 5.908, 18.218], [4.04, 0.687, 23.812], [1.65, 2.452, 21.805], [5.927, 9.4, 18.08], [0.517, 4.143, 20.029], [3.393, 9.319, 18.173], [4.593, 7.665, 18.389], [5.487, 4.195, 22.293], [4.982, 7.604, 16.094], [1.908, 2.524, 19.633], [3.073, 0.87, 19.57], [4.373, 2.445, 22.005], [1.646, 9.443, 21.803], [9.296, 4.194, 23.812], [5.482, 0.693, 22.286], [8.699, 5.954, 18.243], [9.777, 7.786, 18.343], [1.603, 4.195, 23.767], [2.917, 3.323, 17.533], [9.62, 5.945, 22.002], [8.228, 5.058, 12.081], [2.352, 1.714, 16.145], [1.818, 5.28, 16.369], [8.577, 7.669, 15.111], [4.259, 0.615, 16.392], [9.027, 2.659, 15.493], [2.015, 8.189, 13.963], [8.744, 7.054, 13.483], [5.113, 4.716, 15.771], [8.325, 7.731, 19.886], [5.577, 2.443, 18.261], [0.321, 1.201, 15.207], [9.805, 7.853, 16.263], [5.17, 9.628, 15.127], [0.597, 9.244, 14.167], [7.506, 6.568, 15.967], [6.44, 0.327, 13.193], [0.716, 6.021, 18.133], [5.33, 3.143, 14.795], [5.888, 6.252, 15.417], [1.967, 6.798, 14.963], [8.626, 9.542, 18.15]]}, "structure_after_r2SCAN": {"cell_angstrom": [10.5, 10.5, 29.0], "elements": "O O Si O O Si O Si Si O O O Si O O O O O O O O O O Si O O O O O Si Si O Si Si O O O O Si O O O O Si Si O Si Si Si O O Si Si O Si O O O Si O O O Si O Si O O Si O O O Si O O Hf O O O Hf O Hf O O O O O O Hf O O Hf O O O O O Hf O Hf O Hf O Hf O Hf Hf O Hf Hf Hf O Hf O O Hf O O Hf O Hf O Hf O O O O O O O O Hf Hf O Hf O O O O Hf O Hf O O O O Y Y Ge O Y Ge O O O O O O Y O O O O Ge Ge O O", "tags": "1011100100000111101111000110011001011110001000101000001011010010000110101212212112111221121111211222112222122221212121221122122111121112222112121111111111111111111111", "positions_angstrom": [[6.924, 7.205, 11.393], [4.267, 9.809, 8.79], [2.695, 1.17, 11.704], [9.571, 3.827, 13.736], [1.58, 0.901, 12.869], [1.011, 0.326, 6.742], [6.202, 9.382, 6.869], [8.052, 9.967, 12.97], [4.406, 6.244, 7.211], [1.91, 1.123, 5.641], [3.037, 5.492, 7.602], [6.726, 3.792, 5.182], [10.164, 8.204, 6.63], [0.969, 6.447, 10.123], [9.37, 0.397, 13.301], [3.391, 9.308, 14.363], [8.644, 2.642, 11.582], [7.624, 4.59, 7.6], [2.684, 8.123, 9.67], [7.876, 8.983, 14.3], [4.212, 0.762, 12.153], [2.334, 0.194, 10.471], [8.337, 10.475, 7.86], [10.288, 6.881, 9.171], [7.386, 8.302, 8.908], [1.764, 3.898, 9.275], [8.156, 9.432, 11.437], [5.408, 3.419, 7.463], [9.9, 5.67, 8.165], [2.332, 6.967, 10.793], [7.699, 6.239, 12.471], [10.489, 1.35, 7.448], [3.357, 1.663, 6.168], [1.937, 4.094, 10.856], [8.288, 2.269, 6.528], [0.461, 4.102, 11.531], [5.736, 2.75, 12.976], [2.445, 7.814, 12.127], [7.873, 8.129, 10.453], [9.252, 4.658, 5.678], [2.946, 2.609, 7.449], [0.332, 9.541, 6.017], [7.124, 2.319, 15.191], [2.288, 4.052, 7.777], [7.985, 3.82, 6.209], [8.599, 2.178, 9.164], [7.593, 2.543, 10.364], [4.647, 9.438, 7.249], [2.726, 9.7, 9.262], [0.233, 6.815, 5.995], [1.908, 10.267, 7.967], [6.268, 4.406, 8.453], [8.918, 1.454, 7.766], [4.84, 5.424, 5.845], [9.472, 3.928, 12.167], [10.433, 8.205, 8.244], [2.893, 5.431, 11.108], [6.629, 3.788, 9.89], [7.622, 9.087, 7.523], [9.222, 7.302, 10.292], [4.16, 0.255, 6.395], [5.475, 5.844, 8.42], [0.456, 0.119, 13.76], [4.175, 7.852, 7.001], [10.364, 5.351, 6.633], [8.543, 8.26, 6.47], [1.026, 4.237, 6.776], [5.723, 1.334, 12.223], [6.521, 5.841, 13.53], [4.233, 2.712, 5.251], [6.495, 1.411, 10.803], [5.255, 3.833, 5.867], [11.304, 3.706, 16.036], [7.654, 0.517, 23.332], [7.918, 2.279, 19.254], [7.658, 4.016, 23.342], [2.403, 0.515, 23.332], [9.074, 3.934, 19.438], [3.699, 9.257, 22.963], [1.323, 9.314, 17.758], [8.011, 5.739, 19.263], [10.424, 2.264, 21.572], [6.546, 0.445, 19.695], [3.754, 3.048, 14.777], [6.583, 4.034, 19.745], [10.096, 7.516, 23.384], [7.702, 5.763, 21.38], [5.293, 4.083, 18.12], [3.891, 4.084, 19.627], [7.699, 9.266, 21.374], [2.696, 5.807, 19.279], [1.289, 0.449, 19.78], [4.013, 5.75, 17.62], [6.531, 7.605, 19.668], [7.704, 2.273, 21.378], [3.839, 7.491, 19.497], [10.591, 4.061, 17.935], [2.451, 5.761, 21.38], [3.701, 2.26, 22.966], [7.655, 7.518, 23.333], [7.908, 9.27, 19.227], [2.7, 2.751, 11.391], [8.951, 9.263, 22.958], [5.171, 9.259, 21.572], [1.037, 0.514, 21.858], [8.952, 2.262, 22.962], [9.054, 0.564, 19.549], [8.952, 5.763, 22.965], [3.7, 5.758, 22.967], [1.036, 7.513, 21.859], [4.844, 7.51, 23.39], [5.339, 0.453, 17.981], [4.849, 4.009, 23.392], [9.342, 2.226, 17.539], [6.285, 7.511, 21.862], [1.301, 7.499, 19.645], [5.174, 5.761, 21.579], [10.52, 0.439, 18.168], [2.403, 7.51, 23.335], [1.04, 4.014, 21.862], [1.441, 1.874, 17.745], [2.681, 9.252, 19.224], [10.096, 0.511, 23.383], [10.423, 9.265, 21.567], [6.55, 5.772, 17.856], [4.844, 0.505, 23.385], [2.454, 2.27, 21.379], [6.559, 9.314, 17.594], [1.311, 3.983, 19.606], [4.085, 9.194, 17.666], [5.261, 7.51, 18.027], [6.29, 4.013, 21.866], [5.378, 7.355, 15.797], [2.712, 2.352, 19.257], [3.803, 0.622, 19.273], [5.176, 2.263, 21.579], [2.45, 9.261, 21.376], [10.099, 4.012, 23.386], [6.285, 0.511, 21.86], [9.445, 5.708, 17.77], [10.477, 7.568, 17.898], [2.407, 4.013, 23.34], [3.735, 2.813, 17.486], [10.424, 5.763, 21.576], [8.416, 5.061, 11.666], [2.666, 1.55, 15.894], [2.626, 4.999, 15.849], [8.989, 7.566, 14.816], [4.818, 0.74, 15.988], [9.306, 2.442, 15.248], [2.228, 8.139, 13.831], [9.0, 6.946, 13.188], [5.605, 4.498, 15.744], [9.056, 7.533, 19.414], [6.375, 2.29, 17.897], [0.517, 0.838, 15.215], [10.334, 7.684, 15.84], [5.395, 9.435, 15.018], [0.681, 9.036, 13.722], [7.982, 6.48, 15.748], [6.554, 0.178, 13.118], [1.441, 5.768, 17.659], [5.554, 2.921, 14.749], [6.386, 6.015, 15.285], [2.293, 6.645, 14.646], [9.302, 9.335, 17.712]]}, "run_times": ["melt and quench of 2 cells with the learned potential PET-MAD, 64 runs (166 atoms): 2,985 to 5,822 s each on 4 vCPUs (AMD EPYC, Intel Xeon).", "r²SCAN relaxation, 128 runs (166 atoms): 103 to 894 s each on 16 vCPUs (AMD EPYC, Intel Xeon).", "HSE06 single point, 4 runs (166 atoms): 470 to 863 s each on 16 vCPUs (AMD EPYC, Intel Xeon)."]}